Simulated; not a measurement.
{"formula": "ZrTiIr2", "space_group": "P4/mmm", "property": "electric field gradients and quadrupole couplings", "method": {"name": "r²SCAN", "program": "dft", "known_error": "These runs use the DFT code's usual PAW data, as the ground state did."}, "notes": ["The gradients are for atoms at rest. Vzz is the tensor's principal value of largest size. A coupling is the size of eQVzz/h, for the isotope's tabulated quadrupole moment Q (Stone, IAEA, INDC(NDS)-0833, 2021).", "Spin–orbit coupling is left out, which can move the gradients at and beside Ir. In our tests it moved some heavy elements' by next to nothing, and Bi's in Bi₂Se₃ by over half.", "The gradients are those of the magnetic state, whose order, uneven filling of the orbitals or slight distortion can give a site a gradient or an asymmetry that the structure's symmetry forbids. Where it makes a site's atoms differ, the largest is given. An NQR line leaves out the hyperfine field of that order, which would split it."], "caution": "Some of these results are doubtful; see the notes after them.", "structure": {"cell": {"a": 3.006, "c": 7.167}, "sites": [["Zr", "1a", 0, 0, 0], ["Ti", "1b", 0, 0, 0.5], ["Ir", "2h", 0.5, 0.5, 0.2821]], "relaxed_in": "r²SCAN", "starting_structure": "a calculated one from the Alexandria database"}, "values": {"sites": {"Zr": {"Vzz_1e21_V_per_m2": -6.07, "asymmetry": 0.0, "isotope": "91Zr", "quadrupole_coupling_size_MHz": 25.8, "highest_NQR_line_MHz": 7.74}, "Ti": {"Vzz_1e21_V_per_m2": 0.98, "asymmetry": 0.0, "isotope": "49Ti", "quadrupole_coupling_size_MHz": 5.83, "highest_NQR_line_MHz": 1.25}, "Ir": {"Vzz_1e21_V_per_m2": -8.8, "asymmetry": 0.0, "Vzz_axis": "along c", "isotope": "191Ir", "quadrupole_coupling_size_MHz": 174, "highest_NQR_line_MHz": 86.8}}}, "ground_state": {"method": "r²SCAN", "program": "dft", "energy_above_hull_meV_per_atom": 50, "magnetic_order": "ferromagnetic", "kind_of_order_is_decided_in_this_method": false}, "notes_on_the_results": {"notes": ["By Löwdin's projections in the DFT code, Ir's d orbitals hold 7.98 electrons, and dxy + dx²−y² − (dxz + dyz)/2 − dz² is −0.09, with z along the axis of Vzz. These counts move charge from anions to cations, so they compare only between sites with like neighbours, and to about 0.03 electron. A positive imbalance makes Vzz more positive, but uneven p orbitals, which aren't counted, often outweigh it.", "The gradient at Ir is less sure than the known error says.", "At Zr and Ti, a coarser mesh of k-points may change the gradient by up to a quarter, or by 0.04 × 10²¹ V/m² where it is small.", "The remaining notes are on the crystal's structure and ground state.", "The crystal lies 50 meV per atom above another structure of this formula, one built by analogy with a form of HfZrIr₂, in space group Cmcm.", "The magnetic order is undecided, since the lowest states are too close to rank with confidence. DFT often gives a metal weak moments that the real one lacks, so this one's may not be real."]}, "run_times": {"this_property": ["r²SCAN single point with electric field gradients (4 atoms, 14,872 k-points, spin-polarised): 62 s on 16 vCPUs (Intel Xeon).", "r²SCAN single point with electric field gradients on a coarser k-mesh as a check (4 atoms, 5,776 k-points, spin-polarised): 81 s on 4 vCPUs (Intel Xeon).", "r²SCAN single point (4 atoms, 3,468 k-points, spin-polarised): 2.3 min on 4 vCPUs (Intel Xeon).", "Together these used 31 vCPU-minutes."]}}